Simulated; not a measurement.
{"formula": "LiBiPd2O4", "space_group": "P4/nmm", "property": "Bader charges", "method": {"name": "r²SCAN, with Bader's analysis of the density", "program": "our DFT code", "known_error": "In our tests on over 100 crystals, our DFT code's and VASP's mean charges of an element differed by 0.01 e in the median, and by about 0.3 e at most, in perchlorates, where our DFT code's match a calculation with all the electrons."}, "notes": ["A Bader charge is not an oxidation state: in a salt it's usually smaller, and in an alloy it also counts how the atoms share the space.", "Our own script averages the atoms' charges, and gives any maximum of the density on a bond between two like atoms of a non-metal or metalloid to those atoms.", "The values leave out spin–orbit coupling."], "caution": "The crystal's structure or ground state is in some doubt; see the notes after the results.", "structure": {"origin_choice": 2, "cell": {"a": 6.906, "c": 4.364}, "sites": [["Li", "2a", 0.75, 0.25, 0], ["Bi", "2c", 0.25, 0.25, -0.0103], ["Pd", "4e", 0, 0, 0.5], ["O", "8i", 0.25, 0.5239, 0.2622]], "relaxed_in": "r²SCAN", "starting_structure": "a measured one from the Crystallography Open Database"}, "values": {"mean_charges_e": {"Li": 0.89, "Bi": 1.71, "Pd": 0.84, "O": -1.07}, "mean_basin_volumes_Å3": {"Li": 2.9, "Bi": 19.5, "Pd": 16.3, "O": 12.3}}, "ground_state": {"method": "r²SCAN", "program": "our DFT code", "energy_above_hull_meV_per_atom": 0, "magnetic_order": "none"}, "notes_on_the_results": {"notes": ["The remaining notes are on the crystal's structure and ground state.", "In our tests on compounds of Rh, Ir, Pd, Pt or Au with oxygen or a halogen, so narrow a gap in r²SCAN was typically 45 to 65% narrower than HSE06's, which may itself be too wide."]}, "run_times": {"this_property": ["Our DFT code, r²SCAN single point with Bader charges (16 atoms, 180 k-points): 17 s on 4 vCPUs (AMD EPYC)."]}}